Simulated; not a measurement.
{"formula": "CsUO2(SeO3)Cl", "space_group": "P2_1/c", "property": "band gap", "method": {"name": "HSE06, without phonons or spin–orbit coupling, but for the values that name the coupling", "program": "dft", "known_error": ""}, "notes": ["The change that spin–orbit coupling makes to the gap is from HSE06 made self-consistent with it.", "HSE06's band edges weren't searched for again with the coupling, so its gap with that may really be narrower.", "Coordinates of k are in the reciprocal axes of the conventional cell."], "caution": "The crystal's structure or ground state is in some doubt; see the notes after the results.", "structure": {"cell": {"a": 6.58, "b": 11.068, "c": 12.471, "beta": 119.07}, "sites": [["Cs", "4e", 0.0838, 0.003, 0.3147], ["U", "4e", 0.4105, 0.1659, 0.0537], ["Se", "4e", 0.1889, 0.6634, 0.5326], ["Cl", "4e", 0.3633, 0.1069, 0.617], ["O", "4e", 0.0887, 0.1327, 0.0787], ["O", "4e", 0.211, 0.1989, 0.8959], ["O", "4e", 0.2817, 0.7337, 0.966], ["O", "4e", 0.3354, 0.5453, 0.5096], ["O", "4e", 0.3945, 0.6331, 0.2892]], "relaxed_in": "r²SCAN", "starting_structure": "a measured one from the Crystallography Open Database"}, "values": {"band_gap_eV": 4.1, "gap_type": "direct", "valence_top_at": "Γ", "conduction_bottom_at": "Γ", "least_direct_gap_eV": 4.1, "band_gap_with_spin_orbit_eV": 3.85, "gap_type_with_spin_orbit": "indirect", "least_direct_gap_with_spin_orbit_eV": 3.88}, "ground_state": {"method": "r²SCAN", "program": "dft", "energy_above_hull_meV_per_atom": 0, "band_gap_eV": 2.45, "band_gap_with_spin_orbit_eV": 2.18, "magnetic_order": "none"}, "notes_on_the_results": {"notes": ["The conduction bands are as low at a point near k = (0.17, 0, 0.33), to within 0.01 eV.", "A uranyl group also absorbs light from about 2.5 eV (Skrodzki et al., 2018, Sci. Rep. 8, 11629), by an excitation within the group, which a band gap leaves out.", "The remaining notes are on the crystal's structure and ground state.", "The ground state's band edges weren't searched for again with spin–orbit coupling, so its gap with that may be too wide."]}, "run_times": {"this_property": ["HSE06 single point with band energies, 2 runs (36 atoms): 2.4 min (6 k-points, bands at 2 k-points) and 5.6 min (12 k-points, bands at 6 k-points) on 32 vCPUs (Intel Xeon).", "HSE06+SOC single point with band energies (36 atoms, 6 k-points, bands at 2 k-points): 17 min on 32 vCPUs (Intel Xeon).", "Together these used 13 vCPU-hours."]}}